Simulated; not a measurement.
{"formula": "Cs6SI2Br2", "space_group": "C2/m", "property": "refractive index and optical absorption", "method": {"name": "r²SCAN+rVV10 by independent particles, moved to HSE06's gap, without excitons, local fields, phonons or spin–orbit coupling", "program": "dft", "known_error": "In our tests on 54 crystals with direct gaps over 1.2 eV, it missed the refractive index measured below the gap by 3% on average, while Abbe numbers were about a quarter too high, and absorption near the edge was often only half the measured."}, "notes": ["If p, d or f levels of I form a band edge, spin–orbit coupling mixes them, which can brighten a weak or forbidden transition, though not one that parity forbids, and can shrink the spread between polarisations.", "The onsets share the error of HSE06's gap. In our tests on 150 semiconductors to which it gave 1 to 4 eV, HSE06 missed the measured gap by 0.3 eV on average, and was up to about 1 eV too narrow in ionic ones.", "The remaining notes are on the crystal's structure and ground state.", "The gap in r²SCAN+rVV10 is typically 20 to 30% too narrow, by our tests."], "structure": {"cell": {"a": 9.1, "b": 15.251, "c": 9.252, "beta": 108.54}, "sites": [["Cs", "4i", 0.2249, 0, 0.7796], ["Cs", "8j", 0.2216, 0.1627, 0.2101], ["S", "2a", 0, 0, 0], ["I", "4h", 0, 0.1784, 0.5], ["Br", "4g", 0, 0.3411, 0]], "relaxed_in": "r²SCAN+rVV10", "starting_structure": "a calculated one from the Alexandria database"}, "values": {"refractive_index_at_long_wavelengths": 1.66, "electronic_permittivity": 2.74, "refractive_index_at_589_nm": 1.71, "refractive_index_at_589_nm_by_polarisation": {"along b": 1.69, "at 52° from a": 1.7, "at 33° from c": 1.73}, "birefringence_at_long_wavelengths": 0.02, "birefringence_at_589_nm": 0.038, "abbe_number": null, "onset_of_direct_absorption_at_1_per_μm_eV": 2.75, "onset_above_band_gap_eV": 0.08, "onset_of_direct_absorption_at_10_per_μm_eV": 4.33, "direct_absorption_at_589_nm_per_μm": 0, "efficiency_of_an_ideal_solar_cell_0.5_μm_thick_by_direct_absorption_percent": 6.0}, "ground_state": {"method": "r²SCAN+rVV10", "program": "dft", "energy_above_hull_meV_per_atom": 82, "magnetic_order": "none"}, "notes_on_the_results": {"notes": ["Every transition is moved up by 0.62 eV, which makes the least direct gap 2.68 eV, as in HSE06. That is also its band gap, to within 0.02 eV.", "The transition across r²SCAN+rVV10's least direct gap, at Γ, is weak: its Kane energy 2|p|²/m is 0.36 eV, as a mean over polarisations. That is summed over the 2 transitions within about 0.03 eV of the lowest. The first transition at that point whose mean Kane energy is 1 eV or more lies 2.02 eV higher.", "Some polarisation reaches 1 per μm at 2.71 eV, and at 3.17 eV all of them do, a spread of 0.46 eV. The first polarisation lies at 26° from c and the last along b, 90° apart.", "Up to 10 eV, the mean ε₂, smoothed by 0.1 eV, has 5 peaks, of which the lowest in energy and the most prominent are 0.47 at 3.3 eV, 0.86 at 5.1 eV, 2.8 at 7.1 eV and 3.0 at 8.7 eV.", "The mean index rises by 0.0528 from 656 to 486 nm, for an Abbe number of 13.4, which doesn't count, since the crystal absorbs at or near those wavelengths.", "Sunlight (AM1.5G) offers 4.3 mA/cm² above the band gap of 2.67 eV, of which a film 500 nm thick on a mirror, with no reflection at its front, absorbs 2.8. With only the radiative loss of a perfect absorber with that gap, a film's efficiency would be 6.0%."]}, "run_times": {"this_property": ["HSE06 single point with band energies (11 atoms, 3×3×3 k-mesh, bands at 6 k-points): 27 s on 32 vCPUs (Intel Xeon).", "r²SCAN+rVV10 single point with independent-particle optics (11 atoms, 30 k-points, 152 bands, k·p interpolation between the k-points): 2.2 min on 4 vCPUs (Intel Xeon).", "r²SCAN+rVV10 single point with independent-particle optics (11 atoms, 30 k-points, 1 k-point for the optics, 29 empty bands): 84 s on 4 vCPUs (Intel Xeon).", "Together these used 29 vCPU-minutes."]}}